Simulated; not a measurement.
{"formula": "Li2SiO3", "space_group": "Cmc2_1", "property": "relaxed structure and ground state", "method": {"name": "revPBE+D3", "program": "dft", "in_general": "The crystal is relaxed with density functional theory in a plane-wave PAW code, using revPBE+D3, with spin. That is revPBE, a GGA functional, with the D3(BJ) correction for dispersion forces. DFT starts from a learned potential's guess (PET-MAD or PET-OMat) where that lies near the starting structure, and from the starting structure too where the guess goes far. A few collinear magnetic orders are tried wherever a moment survives, and the relaxation keeps the starting symmetry unless such an order lowers it. All this is at 0 K, for perfectly ordered crystals, without zero-point energy, spin–orbit coupling or a Hubbard U."}, "values": {"volume_Å3_per_atom": 9.62, "density_g_per_cm3": 2.59, "formation_energy_eV_per_atom": -2.567, "band_gap_eV": 5.51, "least_direct_gap_eV": 5.81, "magnetic_order": "none"}, "structure": {"cell": {"a": 9.304, "b": 5.333, "c": 4.655}, "sites": [["Li", "8b", 0.1733, 0.1579, 0], ["Si", "4a", 0, 0.3266, 0.4975], ["O", "4a", 0, 0.3795, 0.8566], ["O", "8b", 0.1469, 0.1882, 0.4123]], "relaxed_in": "revPBE+D3", "starting_structure": "a measured one from the Crystallography Open Database", "before_relaxation": {"space_group": "Cmc2_1", "cell": {"a": 9.394, "b": 5.404, "c": 4.649}, "sites": [["Li", "8b", 0.1737, 0.1551, 0], ["Si", "4a", 0, 0.3297, 0.4936], ["O", "4a", 0, 0.3857, 0.8485], ["O", "8b", 0.1446, 0.1923, 0.4132]]}}, "measured": ["Measured at 298 K: a = 9.394 Å, b = 5.404 Å and c = 4.649 Å (Arima et al., Journal of the Ceramic Society of Japan, 2023; COD 1572506). The relaxed volume is 2.1% smaller. In the measured cell, the relaxed fractional coordinates put every atom within 0.05 Å of its measured place."], "notes_on_the_results": {"notes": ["Relaxed Li₂SiO₃: space group Cmc2_1, 12 atoms in the primitive cell, 9.62 Å³ per atom, 2.59 g/cm³", "Neighbours: Li has 4 O (2 at 1.91, 1 at 1.94 and 1 at 2.11 Å) [LiO₄ tetrahedron, uneven bonds, angles 100 to 119°; 1 more O at 2.75 Å]. Si has 4 O (2 at 1.60, 1 at 1.69 and 1 at 1.70 Å) [SiO₄ tetrahedron, angles 103 to 117°]. O1 has 2 Si at 1.69 and 1.70 Å (122° apart) and 2 Li at 2.11 Å. O2 has 1 Si at 1.60 Å and 3 Li (2 at 1.91 and 1 at 1.94 Å). The shortest Li–Li distance is 2.87 Å, Li–Si 2.96 Å and Si–Si 2.97 Å.", "Formation energy: −2.567 eV per atom, from bcc Li (space group Im-3m), Si (space group Fd-3m) and O₂ molecules.", "Magnetism: no moments survive from a start with parallel spins.", "Band gap (revPBE+D3): 5.51 eV, indirect, from the zone-boundary point k = (0, 0, 0.5) to Γ. The least direct gap is 5.81 eV, at Γ. Here k is in the reciprocal axes of the conventional cell."]}, "run_times": {"this_calculation": ["revPBE+D3 single point, 2 runs (12 atoms): 9 s (336 k-points) and 20 s (96 k-points, spin-polarised) on 4 vCPUs (AMD EPYC).", "revPBE+D3 relaxation (12 atoms, 96 k-points, 6 steps): 27 s on 4 vCPUs (AMD EPYC).", "revPBE+D3 single point with band energies, 3 runs (12 atoms, 96 k-points): from 4 s (bands at 15 k-points) to 12 s (bands at 115 k-points) on 4 vCPUs (AMD EPYC), summing to 20 s.", "s-dftd3, D3 dispersion energies at several volumes (12 atoms): 1 s on 4 vCPUs (AMD EPYC).", "Together these used 5.1 vCPU-minutes."]}}